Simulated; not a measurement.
{"formula": "V5Fe4Ru", "space_group": "P4/mmm", "property": "relaxed structure and formation energy", "method": {"name": "r²SCAN", "program": "dft", "known_error": "On magnetic metals in our tests, it missed measured formation enthalpies by 0.08 eV per atom and volumes by 2% on average. Its competing phases and elements may have used any of our builds. Put on one zero, their energies agreed within 0.13 meV per atom in nine of ten, but about one magnetic run in fifty ended in another state."}, "notes": ["A learned potential took the relaxation's first steps, and DFT finished it. No distortion of lower symmetry was looked for, except any that an order of spins or orbitals brings, so the crystal may be unstable against one.", "The hull is built from a list of measured and predicted phases of these elements, in the same method. Most of those were relaxed by a learned potential and then loosely by DFT, which in a few left the potential's cell as it was.", "In our tests the cohesive energies of 22 transition metals missed by 0.4 eV per atom on average, and a compound carries its elements' errors in proportion.", "The states at the Fermi level are averaged over about 0.1 eV.", "A label such as V1 counts that element's sites, in the structure's order.", "The formation energy is relative to bcc V, ferromagnetic bcc Fe and hcp Ru.", "Our list of phases has no other structure of this formula, so none was compared.", "r²SCAN puts the magnetic metals Cr, Fe and Co too low in energy beside many of their compounds, so one that has been made can seem unstable, most of all where that element is among its competing phases. In our tests, the formation energies of CoSb, Co₂P, Zr₂Co, HfCo₂, FeGe, FeSi and Cr₃Si lay about 0.1 to 0.2 eV per atom above measured ones, but those of Pt's alloys with Cr or Fe (CrPt₃, FePt, FePt₃ and Fe₃Pt) lay about as far below.", "r²SCAN can give a metal moments that are too large, or that the real one lacks, and can choose the wrong order."], "values": {"formation_energy_eV_per_atom": -0.108, "energy_above_hull_meV_per_atom": 104, "cohesive_energy_eV_per_atom": 4.94, "band_gap_eV": 0.0, "states_at_fermi_level_per_eV_per_atom": 0.99, "unenhanced_sommerfeld_coefficient_mJ_per_K2_per_mol_of_atoms": 2.33, "density_g_per_cm3": 7.55, "volume_Å3_per_atom": 12.74, "magnetic_order": "ferrimagnetic", "kind_of_order_is_decided_in_this_method": true, "net_moment_μB_per_formula_unit": 2.85, "dimensions_of_bonding": 3, "is_polar": false, "nearest_neighbours_Å": {"V–Fe": 2.52, "V–Ru": 2.59}, "neighbours": {"V1": "8 Fe at 2.55 Å and 6 V (2 at 2.93 and 4 at 2.94 Å)", "V2": "8 Fe (4 at 2.54 and 4 at 2.55 Å) and 6 V (1 at 2.90, 1 at 2.93 and 4 at 2.94 Å)", "V3": "4 Fe at 2.52 Å, 4 Ru at 2.59 Å and 6 V (1 at 2.90, 4 at 2.94 and 1 at 3.08 Å)", "Fe1": "8 V (4 at 2.54 and 4 at 2.55 Å) and 6 Fe at 2.94 Å", "Fe2": "8 V (4 at 2.52 and 4 at 2.55 Å), 5 Fe at 2.94 Å and 1 Ru at 2.96 Å", "Ru": "8 V at 2.59 Å, 4 Ru at 2.94 Å and 2 Fe at 2.96 Å"}, "lowest_mixture_of_other_formulas": [{"formula": "VFe2", "space_group": "I4/mmm", "share_of_atoms": 0.6, "formation_energy_eV_per_atom": -0.127, "structure_is_by_analogy": true}, {"formula": "V3Ru", "space_group": "Immm", "share_of_atoms": 0.4, "formation_energy_eV_per_atom": -0.341, "structure_is_by_analogy": true}], "energy_above_that_mixture_meV_per_atom": 104}, "structure": {"cell": {"a": 2.941, "c": 14.732}, "sites": [["V", "1a", 0, 0, 0], ["V", "2g", 0, 0, 0.1987], ["V", "2g", 0, 0, 0.3956], ["Fe", "2h", 0.5, 0.5, 0.0997], ["Fe", "2h", 0.5, 0.5, 0.299], ["Ru", "1d", 0.5, 0.5, 0.5]], "relaxed_in": "r²SCAN", "before_relaxation": {"source": "a calculated one from the Alexandria database", "space_group": "P4/mmm", "cell": {"a": 2.914, "c": 14.484}, "sites": [["V", "1a", 0, 0, 0], ["V", "2g", 0, 0, 0.196], ["V", "2g", 0, 0, 0.3908], ["Fe", "2h", 0.5, 0.5, 0.0976], ["Fe", "2h", 0.5, 0.5, 0.2955], ["Ru", "1d", 0.5, 0.5, 0.5]]}}, "run_times": {"relaxation_and_ground_state": ["The learned potential PET-OMat, first guess at the structure, which DFT may not use (10 atoms): 5 s on 4 vCPUs (AMD EPYC).", "r²SCAN single point, 3 runs (10 atoms, spin-polarised): from 38 s (72 k-points) to 2.7 min (400 k-points, light settings) on 4 vCPUs (Intel Xeon), summing to 5.2 min.", "r²SCAN relaxation, 2 runs (10 atoms, 324 k-points, spin-polarised): 14 s (7 steps) and 29 s (8 steps) on 16 vCPUs (Intel Xeon).", "r²SCAN single point, 72 runs (10 atoms): from 16 s (507 k-points, light settings) to 66 s (507 k-points, spin-polarised, light settings) on 4 vCPUs (Intel Xeon), summing to 59 min.", "r²SCAN single point, 11 runs (spin-polarised): from 9 s to 44 s (both of those: 20 atoms, 196 k-points, light settings) on 16 vCPUs, summing to 3.5 min.", "r²SCAN single point with band energies (10 atoms, 676 k-points, bands at 175 k-points, spin-polarised): 31 s on 16 vCPUs (Intel Xeon).", "Together these used 5.6 vCPU-hours."]}}